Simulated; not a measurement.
{"formula": "Pt2AuBi8", "space_group": "C2/m", "property": "electric field gradients and quadrupole couplings", "method": {"name": "r²SCAN+rVV10", "program": "dft", "known_error": "These runs use's own PAW data, which differ from the ground state's."}, "notes": ["Spin–orbit coupling is left out, which can move the gradients at and beside Pt, Au and Bi. In our tests it moved some heavy elements' by next to nothing, and Bi's in Bi₂Se₃ by over half.", "We haven't compared a gradient at Pt with measurement, so the known error doesn't cover it."], "caution": "Some of these results are doubtful; see the notes after them.", "structure": {"cell": {"a": 11.525, "b": 8.243, "c": 6.418, "beta": 93.42}, "sites": [["Pt", "4i", 0.241, 0, 0.0145], ["Au", "2a", 0, 0, 0], ["Bi", "4i", 0.1425, 0, 0.4016], ["Bi", "4i", 0.3895, 0, 0.7017], ["Bi", "8j", 0.1209, 0.2618, 0.7891]], "relaxed_in": "r²SCAN+rVV10", "starting_structure": "a calculated one from the Alexandria database"}, "values": {"sites": {"Pt": {"Vzz_1e21_V_per_m2": -8.39, "asymmetry": 0.55}, "Au": {"Vzz_1e21_V_per_m2": -22.0, "asymmetry": 0.26, "isotope": "197Au", "quadrupole_coupling_size_MHz": 291, "highest_NQR_line_MHz": 147}, "Bi1": {"Vzz_1e21_V_per_m2": -21.7, "asymmetry": 0.32, "Vzz_axis": "towards a neighbouring Pt", "isotope": "209Bi", "quadrupole_coupling_size_MHz": 221, "highest_NQR_line_MHz": 36.5}, "Bi2": {"Vzz_1e21_V_per_m2": -25.5, "asymmetry": 0.36, "Vzz_axis": "towards a neighbouring Pt", "isotope": "209Bi", "quadrupole_coupling_size_MHz": 261, "highest_NQR_line_MHz": 43.0}, "Bi3": {"Vzz_1e21_V_per_m2": 22.4, "asymmetry": 0.24, "Vzz_axis": "at 81° to its shortest bond (to Pt)", "isotope": "209Bi", "quadrupole_coupling_size_MHz": 228, "highest_NQR_line_MHz": 37.8}}}, "ground_state": {"method": "r²SCAN+rVV10", "program": "dft", "energy_above_hull_meV_per_atom": 125, "magnetic_order": "none"}, "notes_on_the_results": {"notes": ["The gradients are for atoms at rest. Vzz is the tensor's principal value of largest size. A coupling is the size of eQVzz/h, for the isotope's tabulated quadrupole moment Q (Stone, IAEA, INDC(NDS)-0833, 2021, and for Bi arXiv:2503.19488). A site's number counts its element's sites in the structure's order.", "By Löwdin's projections in the DFT code, Bi1's p orbital along the axis of Vzz holds 1.08 electrons, and the two across it 1.03 each on average; Bi2's p orbital along the axis of Vzz holds 1.10 electrons, and the two across it 1.02 each on average; Bi3's p orbital along the axis of Vzz holds 0.97 electrons, and the two across it 1.05 each on average. These counts move charge from anions to cations, so they compare only between sites with like neighbours, and to about 0.03 electron. In our tests an imbalance of under 0.2 electron followed the gradient poorly.", "The gradient at Pt is what is left of large parts that cancel.", "The gradient at Au is less sure than the known error says. Those of linear gold(I) were 11 to 38% too small, and those of square-planar gold(III) up to 1.9 mm/s off, most of all where the measured one is near zero.", "At Pt and Au, a coarser mesh of k-points may change the gradient by up to a quarter, or by 0.04 × 10²¹ V/m² where it is small.", "The remaining notes are on the crystal's structure and ground state.", "Spin–orbit coupling takes the ground state's density of states at the Fermi level from 0.46 to 0.55 per eV per atom."]}, "run_times": {"this_property": ["r²SCAN+rVV10 single point with electric field gradients (11 atoms, 640 k-points): 56 s on 16 vCPUs (Intel Xeon).", "r²SCAN+rVV10 single point with electric field gradients on a coarser k-mesh as a check (11 atoms, 288 k-points): 74 s on 4 vCPUs (Intel Xeon).", "r²SCAN+rVV10 single point (11 atoms, 288 k-points): 12 s on 16 vCPUs (AMD EPYC).", "Together these used 23 vCPU-minutes."]}}